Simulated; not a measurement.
{"film": "Ni", "face": "Ni(111)", "precursor": "Ni(iPr-dad)2", "co_reactants": ["NH3"], "abbreviations": {"iPr-dad": "1,4-diisopropyl-1,4-diazabutadiene, C8H16N2"}, "about": "A calculated cycle of thermal atomic layer deposition (ALD), in growth on one face of the film itself, so it says nothing of nucleation on another material. Its values are calculated, and use a measurement only where they say so. The precursor and the process may never have been tried, and volatility wasn't calculated. * marks an adsorbed species, (g) a gas and (s) a solid. Formulas show which atoms are joined, and no multiple bonds.", "caveat": "In rev-vdW-DF2's tests of this slab with Cl, CO and an adatom, a finer k-mesh than the energies' moved an energy of adsorption by up to 0.01 eV (0.8%), a wider cell (where the site was the same) by 0.007 eV (0.4%), and more held layers by 0.01 eV (0.6%), where the percentages are of those energies' mean size. r²SCAN+rVV10 makes the clean slab a stronger magnet than rev-vdW-DF2 does (0.81 μB an atom against 0.65), and can stand apart on it: counted from CH₄ and H₂, it puts a C atom 0.48 eV higher, against at most 0.13 on the pure metals without spin.", "series": ["Thermal ALD on Ni(111) with NH3, in which the metal's precursor changes", "Thermal ALD on Ni(111) from Ni(iPr-dad)2, in which the co-reactant changes", "Thermal ALD from Ni(iPr-dad)2 and NH3, in which the film or its face changes"], "conditions": "Ni(iPr-dad)2 at 10 Pa for 2 s, then NH3 at 100 Pa for 10 s, each followed by 5 s in vacuum.", "method": {"slab": "The slab was cut from the crystal at rev-vdW-DF2's lattice (a = 3.497 Å), and is 6.1 Å thick, with its lowest 50% of atoms held. It's a magnet in rev-vdW-DF2, with up to 0.7 μB on an atom, and the learned potentials that proposed its structures take no spin.", "dft": "Plane-wave PAW DFT in our DFT code. Each adsorbed fragment and each step was calculated alone on a slab about 11 to 14 Å wide. Learned potentials proposed poses and paths, and rev-vdW-DF2 gave the structures and the adsorbates' harmonic vibrations. r²SCAN+rVV10, optB88-vdW and RPBE are single points on those. optB88-vdW is close kin to rev-vdW-DF2, so their agreement shows little. RPBE has no dispersion, and can leave a molecule unbound on those structures, which acts as a false barrier to its landing, so its kinetics means little for bulky precursors.", "network": "The steps were listed by rule: the loss of each ligand, the scissions of small fragments, chosen transfers of H and of ligands, and the ways to volatile products. A step outside that list may be faster. A metal complex or silane that any of our cycles doses is taken only in the pose in which it lands, even where a step makes it on the face. Some have a form that is lower by 0.2 to about 2 eV, so such a step can be far too slow. A larger ligand breaks down only by the one or two routes that a rough search with the learned potential PET-MAD found easiest, and takes H in one order. That choice matters: for one Ru precursor, adding other cycles' carbon fragments cut the growth 7 to 600 times, and the precursor's own deposition thousands of times.", "rates": "Harmonic transition-state theory, on the adsorbates' own modes less a saddle's lowest, with those under 50 cm⁻¹ raised to that, and ideal gases with their full entropy. There's no tunnelling, and equivalent paths count once. Diffusion and a molecule's landing in its adsorbed state are assumed to have no barrier. An atom joins or leaves a solid, with no barrier, as a bare adatom. On a flat face a lone one usually lies well above the solid, so the last ligand may leave more easily at a real step or island. A metal atom can also do so with one of the face's O, as at a kink, and in a further run with one halogen. Either can give etching, which may or may not be real. Where DFT's layers of a compound film's own elements, or of Al or Zn, gather into islands, atoms also pass straight between those and the solids, which can speed etching as well as growth, though a step's values are a lone adatom's. Other atoms first have to leave theirs.", "simulation": "Our own mean-field rate equations, with 15 sites a nm² and nothing fitted to measurements, ran from the clean face for up to 100 cycles. Residues can go on building up for thousands, so even a growth that isn't marked as still changing may later fall, or stop. By-products never return, one with a metal, Si or B but no C or H leaves no faster than its vapour pressure in that functional allows (where it isn't also a reactant, and the calculated solids and 100 Pa of O2 can make it up; RPBE's is often many powers of ten above the others', and can give false etching), and the face keeps its structure. In a cycle, residues stay on top and block the face, and a solid that their chemical potentials favour is only noted. The precursor was also run by itself, on the steps that all its cycles on this face share, and once more with its metal's carbides, nitrides, oxides and phosphides free to grow and one atomic layer of the film within reach. Any carbon of its own can also become graphite, with no barrier, in a third such run, and in no other. In those three its own O, and its N except on a nitride, are crowded as its other fragments are. No other solid has a surface of its own, so the model can miss the growth of an oxide that ends a real window. The cycles ended sooner only where they repeated exactly, or were very slow to integrate. Any others are marked as still changing if their deposit varied by over 5% plus 0.005 atoms a nm² in the last 30, unless they swing. A swing's mean can depend on the time steps. Bare foreign adatoms that are under 1e-20 a site name no solid, unless the face also holds islands of them, or bare carbon chains.", "crowding": "A fragment's binding weakens as in DFT's layers of it, or of one with the same two or more atoms other than H, and steeply beyond the densest, which a small cell can make too sharp for a large ligand. Any other, and NH3, is raised by the layer's spreading pressure times its van der Waals footprint, and if it's volatile by at most its binding. Any attraction in DFT's layers is left out, unless single atoms gather into islands. A gas with a calculated vapour pressure counts as volatile above 1e-4 Pa, a sharp switch that can itself start or stop the growth. Only this cycle's own layers lend their curves, so another cycle on this face may crowd the same fragment differently. A molecule that may lie on top of the layer takes almost no room, so one that evaporates slowly can pile up past a layer. A metal complex's saddle is raised as its reactants are, and any other by the mean of its two sides. There are no hydrogen bonds between unlike species, so NH3 and H2O are hindered too much. In 5678 of our rev-vdW-DF2 calculations of a fragment or a saddle in a layer of another, made after this rule was chosen, the mean rise was 0.52 eV, and 0.80 eV by this rule, whose mean error was 0.50 eV (77% of the rises' mean size). 40% of those layers were of O, CO, Cl or F, and 75% on pure metals. A full layer can jam, since a step's products need their whole size in it, which can give a false lack of growth. Growth can be very sensitive to those sizes: making one residue 7% smaller cut one cycle's a hundredfold, and giving fragments that differ only in H their own sizes, in place of one, moved some onsets by over 200 K, in several functionals alike. The model also assumes that H crowds only H, that bare metal atoms crowd only each other, that a co-reactant's own O, N, halogen, Si, B, Al or Zn species crowd only each other (but for O beside a halide or oxide precursor), and that all the rest crowd each other. In DFT's layers those groups do crowd each other. The assumption stands in for a real layer's defects and for reactions on top of it, so the groups' amounts can add up to more than a real face holds. One further run has a single group. Where a layer was calculated in two cells, and its lone fragment binds more strongly in the wider one than in the narrower, that gain is left out, as is any smaller repulsion."}, "checks_against_measurements": ["This model missed our pass mark against published processes (70% of each outcome right, and temperatures within 50 K, better than guessing their median and 75% in order). So did an earlier version, whose cases guided its changes. It ran at its own doses, on flat faces, and is fitted to no case, but wasn't built blind to any. Growth counted, self-limited or not, at any temperature that the paper tried, unless one foreign solid stayed favoured. The figures are rev-vdW-DF2's. Its new cases are too few for a pass. Of 6 processes that grew the metal, it grew it in 3, but all of those are just old cases with one more dose. In 6 that grew an oxide or a nitride, it grew no metal, but nothing else either. For 7 precursors, its temperatures of decomposition were a mean 219 K from the published ones (42% of the absolute temperature; +162 K with its sign), or 120 K (23%; +40 K) if their carbon can become graphite, against 85 K for guessing their median. Many of the published ones are only upper bounds, and one is disputed. On the old cases, which are no test of the changes, it grew the metal in 19 of the 24 that did (RPBE in 4, and rev-vdW-DF2 in 2 if every adsorbate crowds every other), and wrongly in 3 of the 11 that didn't. It was off by 78 K (16%; +58 K) in 18 lowest reported temperatures of growth, against 47 K for guessing, and by 267 K (50%; +255 K) in 8 of decomposition, or 126 K (24%; +37 K) with graphite, against 86 K. Temperatures outside 50 to 650 °C count as those ends, and without graphite 9 of the 15 precursors didn't decompose below 650 °C. Most of the processes that grew the metal burn the ligands of Ru, Rh or Ir, and none confirms the model's growth from a chloride, or of a silicide or an aluminide.", "The model also missed our pass mark on published processes for Co, Cu, Ni, Pt, W and four nitrides, with no silicide or aluminide among them. They were listed beforehand, but the model was then changed after runs on closely related cycles, and a few weren't calculated. In rev-vdW-DF2 it grew the metal in 13 of 15 that did (7 if every adsorbate crowds every other, and 4 in RPBE), though two of those were only a Cu precursor's own decomposition. The count stayed at 13 until more of nitrogen's steps were added, which made it 14, but that came after these results had been seen, so the gain is no test. It grew the metal in just 2 of 12 more that had been set aside as poorer tests. It grew a conducting nitride in 2 of 10 that did, and only from 450 °C. Of 28 that gave an oxide, another nitride or nothing, it wrongly grew the conductor in 11 (4 with that crowding), and nothing in 14. With O₂ or O₃ as the only co-reactant, all 12 processes of Co, Cu, Ni and W really gave oxides, but it gave the metal in 7. It was off by a mean 122 K (23% of the absolute temperature; +89 K with its sign) in 11 lowest reported temperatures of growth, most of all on the nitrides, against 79 K for guessing their median. In 11 temperatures of decomposition, many only bounds and none on Cu or Ni, it was off by 264 K (51%; +264 K), or 135 K (26%; +84 K) with graphite, against 66 K. Those figures count as 650 °C the 2 that didn't grow below that, and the 7 that didn't decompose (1 with graphite).", "Against the tabulated enthalpies of 26 whole reactions of 12 precursors (halides, carbonyls and RuO₄), for each molecule of precursor, the mean absolute error was 1.57 eV (47% of the mean size) in rev-vdW-DF2, 1.59 (47%) in r²SCAN+rVV10, 1.94 (57%) in optB88-vdW and 1.76 (52%) in RPBE. Every one was too far uphill in every method, so the methods' spread doesn't show this error. VASP repeated three of them in all but RPBE, and was a further 0.05 to 0.36 eV uphill (2% to 13% of the error). In rev-vdW-DF2, 93 differences between them of over 0.3 eV (5.1 on average) were 15% off, and 95% had the right sign. So rev-vdW-DF2 missed our pass mark (0.5 eV and 15%). For 3 that burn two precursors' ligands, the mean absolute error was 5.53 eV (8.9% of the mean size) in rev-vdW-DF2, 4.46 (7.1%) in r²SCAN+rVV10, 5.67 (9.1%) in optB88-vdW and 4.88 (7.8%) in RPBE. So rev-vdW-DF2 missed our pass mark (the same).", "Against 15 barriers of small molecules on Ru, Rh, Ir and NiAl, derived from measurements (three are those of functionals that match molecular beams, one of them RPBE), the mean absolute error was 0.41 eV (46% of the mean size) in rev-vdW-DF2, 0.50 (55%) in r²SCAN+rVV10, 0.35 (39%) in optB88-vdW and 0.16 (18%) in RPBE. On average rev-vdW-DF2 put the 7 from the gas 0.56 eV (77%) too low, the 5 splittings on the surface 0.29 eV (31%) too low and the 3 recombinations 0.28 eV (22%) too high. In rev-vdW-DF2, 29 differences between them of over 0.2 eV (0.87 on average) were 58% off, and 86% had the right sign. So rev-vdW-DF2 missed our pass mark (0.2 eV and 25%, with differences under 50% off and 85% right in sign). RPBE met it. Trends between faces are barely tested. No measured case had a halogen, a precursor or a large ligand, or was on Mo or a silicide.", "Against 9 binding energies of H, O and small molecules on Ru, Rh and Ir, derived from measurements, the mean absolute error was 0.33 eV (29% of the mean size) in rev-vdW-DF2, 0.49 (43%) in r²SCAN+rVV10, 0.33 (29%) in optB88-vdW and 0.29 (25%) in RPBE. In rev-vdW-DF2, all of them were too strong. RPBE's error is mostly that of NH₃ and two alkanes, which it binds too weakly or not at all. In rev-vdW-DF2, 7 differences between them of over 0.2 eV (0.61 on average) were 25% off, and 100% had the right sign. So rev-vdW-DF2 missed our pass mark (0.2 eV and 25%, with differences under 50% off and 85% right in sign). Trends between faces are barely tested. No measured case had a halogen, a precursor or a large ligand, or was on Mo or a compound."], "this_network": {"fragments": 85, "steps": {"with a saddle": 122}, "layers": 12}, "how_steps_are_given": "Each functional's list is the reaction energy and the barrier (electronic, in eV), and log10 of the rate constant per second at 200, 300 and 400 °C. All are for the bare face, and count from reactants that lie apart, so crowding changes them. A rate is the constant times each reactant's coverage, and a landing's is for one site at its dose's pressure. The bonds and the prefactor are rev-vdW-DF2's, and the prefactor goes with the electronic barrier at 300 °C. The lists of fastest steps rank only scissions, chosen transfers and desorption, and not additions or most other reverse steps, which may be faster.", "cycle": {"simulation": "rev-vdW-DF2's at 350 °C", "outcome": "self-limited growth", "its last cycle's balance for each Ni atom, to two figures, without traces but with side reactions, which an endless supply of gas can make huge": "Ni(iPr-dad)2(g) + 96 NH3(g) → Ni(s) + 16 HCN(g) + 150 H2(g) + 42 N2(g)", "route": "One closed route along that cycle's net flows, for one unit of Ni. Others run beside it, so its net reaction needn't be the balance.", "net": {"reaction": "Ni(iPr-dad)2(g) + 12 NH3(g) → Ni(s) + 16 HCN(g) + 26 H2(g)", "electronic energy, and free energy at 200, 300 and 400 °C with each gas at 1 bar, in eV": {"rev-vdW-DF2": [35.62, 10.28, 6.31, 2.27], "r²SCAN+rVV10": [39.49, 14.15, 10.17, 6.14], "optB88-vdW": [34.14, 8.8, 4.83, 0.79], "RPBE": [31.71, 6.37, 2.4, -1.64]}, "agreement": "The functionals agree on the sign at 300 °C, where they differ by up to 7.77 eV, or 131% of its mean size.", "by_other_methods": {"about": "Enthalpy at 298 K, partly from measurement. The gases and the solid's free atoms are in each method, in Gaussians, with rev-vdW-DF2's vibrations. The atoms condense by their elements' measured enthalpies of sublimation (CRC Handbook, 2000), and a compound forms from its elements in rev-vdW-DF2. It has no spin–orbit coupling, whose lowering of a heavy atom would put deposition further downhill. No rate or simulation uses it. Against the tabulated enthalpies of 12 reductions of gaseous halides and oxides by H₂, the mean absolute error was 0.46 eV (20% of the mean size) in ωB97M-V, 0.55 (23%) in ωB97M(2) and 0.35 (15%) in CCSD(T). So ωB97M-V missed our pass mark (0.5 eV and 15%). On the 26 reactions by which the slabs' methods were checked, the mean absolute error was 0.72 eV (21% of the mean size) in ωB97M-V, 0.85 (25%) in ωB97M(2) and 0.32 (9.4%) in CCSD(T). On the 3 that burn ligands, the mean absolute error was 1.68 eV (2.7% of the mean size) in ωB97M-V, 1.68 (2.7%) in ωB97M(2) and 0.32 (2.1%) in CCSD(T) (on the 1 that gave a value). No scored case had Rh or Ir. The double hybrid ωB97M(2) can break down on Ni and Co complexes: it gives 4.0 eV for Ni(CO)4 → Ni + 4 CO, over twice CCSD(T)'s 1.9. No scored case had Co.", "enthalpy_at_25_°C_eV": {"ωB97M-V": 29.39, "ωB97M(2)": 28.48}}}, "doses": [{"dose": "Ni(iPr-dad)2", "sum": "Ni(iPr-dad)2(g) → Ni(s) + 4 CCHNCC* + 14 H2(g)", "steps": [{"step": "Ni(iPr-dad)2(g) → Ni(iPr-dad)2*", "rev-vdW-DF2": [-2.99, 0.0, 3.6, 3.6, 3.6], "r²SCAN+rVV10": [-3.67, 0.0, 3.6, 3.6, 3.6], "optB88-vdW": [-3.04, 0.0, 3.6, 3.6, 3.6], "RPBE": [1.14, 1.14, -17.4, -15.3, -13.7]}, {"step": "Ni(iPr-dad)2* → Ni(CH3CH(CH3)NCHCHNC(CH3)CH3)(iPr-dad)* + H*", "rev-vdW-DF2": [-0.85, 0.75, 7.4, 8.5, 9.3], "r²SCAN+rVV10": [-0.99, 0.53, 9.7, 10.5, 11.0], "optB88-vdW": [-0.72, 0.81, 6.8, 8.0, 8.9], "RPBE": [-0.58, 0.92, 5.6, 7.1, 8.1], "bonds_at_the_saddle": "C–H 1.44 Å", "log10_prefactor": 15.1}, {"step": "Ni(CH3CH(CH3)NCHCHNC(CH3)CH3)(iPr-dad)* → Ni(iPr-dad)* + CH3CH(CH3)NCHCHNC(CH3)CH3*", "rev-vdW-DF2": [-0.05, 1.17, 0.6, 2.8, 4.3], "r²SCAN+rVV10": [0.11, 1.28, -0.6, 1.8, 3.5], "optB88-vdW": [-0.07, 1.09, 1.4, 3.4, 4.9], "RPBE": [-0.7, 1.0, 2.4, 4.3, 5.6], "bonds_at_the_saddle": "Ni–N 2.72 Å", "log10_prefactor": 13.0}, {"step": "Ni(iPr-dad)* → Ni(CH3CH(CH3)NCHCHNC(CH3)CH3)* + H*", "rev-vdW-DF2": [-0.03, 0.56, 8.7, 9.5, 10.0], "r²SCAN+rVV10": [-0.18, 0.53, 9.0, 9.7, 10.3], "optB88-vdW": [0.06, 0.64, 7.8, 8.8, 9.4], "RPBE": [0.08, 0.83, 5.9, 7.1, 8.0], "bonds_at_the_saddle": "C–H 1.60 Å", "log10_prefactor": 14.4}, {"step": "Ni(CH3CH(CH3)NCHCHNC(CH3)CH3)* → Ni* + CH3CH(CH3)NCHCHNC(CH3)CH3*", "note": "Its top is the highest of several saddles.", "rev-vdW-DF2": [0.25, 0.75, 3.7, 5.1, 6.0], "r²SCAN+rVV10": [0.34, 0.92, 1.9, 3.6, 4.7], "optB88-vdW": [0.26, 0.77, 3.5, 4.9, 5.8], "RPBE": [0.25, 1.11, -0.1, 1.9, 3.3], "bonds_at_the_saddle": "Ni–N 2.78 Å", "log10_prefactor": 11.6}, {"step": "CH3CH(CH3)NCHCHNC(CH3)CH3* → CH3CH(CH3)NCHCNC(CH3)CH3* + H*", "times": "2", "rev-vdW-DF2": [-0.22, 0.41, 10.3, 10.8, 11.2], "r²SCAN+rVV10": [-0.22, 0.44, 9.9, 10.6, 11.0], "optB88-vdW": [-0.17, 0.49, 9.4, 10.1, 10.6], "RPBE": [-0.21, 0.43, 10.0, 10.6, 11.0], "bonds_at_the_saddle": "C–H 1.64 Å", "log10_prefactor": 14.4}, {"step": "CH3CH(CH3)NCHCNC(CH3)CH3* → CH3CH(CH3)NCHCNC(CH2)CH3* + H*", "times": "2", "rev-vdW-DF2": [0.05, 0.81, 5.0, 6.2, 7.1], "r²SCAN+rVV10": [0.0, 0.81, 5.0, 6.2, 7.0], "optB88-vdW": [0.2, 0.92, 3.8, 5.2, 6.2], "RPBE": [0.59, 1.24, 0.4, 2.4, 3.9], "bonds_at_the_saddle": "C–H 1.42 Å", "log10_prefactor": 13.3}, {"step": "CH3CH(CH3)NCHCNC(CH2)CH3* → CH3CH(CH3)NCHCNC(CH2)CH2* + H*", "times": "2", "rev-vdW-DF2": [-0.13, 0.54, 8.2, 9.0, 9.5], "r²SCAN+rVV10": [-0.1, 0.6, 7.6, 8.5, 9.1], "optB88-vdW": [-0.12, 0.58, 7.8, 8.6, 9.3], "RPBE": [0.02, 0.66, 6.9, 7.9, 8.7], "bonds_at_the_saddle": "C–H 1.44 Å", "log10_prefactor": 13.7}, {"step": "CH3CH(CH3)NCHCNC(CH2)CH2* → CH3CH(CH2)NCHCNC(CH2)CH2* + H*", "times": "2", "rev-vdW-DF2": [0.15, 0.79, 5.8, 6.9, 7.8], "r²SCAN+rVV10": [0.02, 0.78, 5.9, 7.1, 7.9], "optB88-vdW": [0.26, 0.89, 4.7, 6.1, 7.1], "RPBE": [0.53, 1.08, 2.7, 4.4, 5.6], "bonds_at_the_saddle": "C–H 1.59 Å", "log10_prefactor": 13.9}, {"step": "CH3CH(CH2)NCHCNC(CH2)CH2* → CH3CH(CH)NCHCNC(CH2)CH2* + H*", "times": "2", "rev-vdW-DF2": [-0.18, 0.42, 9.9, 10.5, 11.0], "r²SCAN+rVV10": [-0.12, 0.44, 9.8, 10.4, 10.9], "optB88-vdW": [-0.11, 0.5, 9.1, 9.8, 10.4], "RPBE": [-0.08, 0.5, 9.1, 9.8, 10.4], "bonds_at_the_saddle": "C–H 1.68 Å", "log10_prefactor": 14.3}, {"step": "CH3CH(CH)NCHCNC(CH2)CH2* → CH3CH(C)NCHCNC(CH2)CH2* + H*", "times": "2", "rev-vdW-DF2": [-0.14, 0.58, 8.1, 9.0, 9.6], "r²SCAN+rVV10": [0.04, 0.78, 6.0, 7.2, 8.1], "optB88-vdW": [-0.13, 0.63, 7.6, 8.6, 9.2], "RPBE": [-0.16, 0.59, 8.1, 9.0, 9.6], "bonds_at_the_saddle": "C–H 1.49 Å", "log10_prefactor": 14.1}, {"step": "CH3CH(C)NCHCNC(CH2)CH2* → CH3CH(C)NCHCNC(CH)CH2* + H*", "times": "2", "rev-vdW-DF2": [0.43, 1.08, 3.6, 5.4, 6.6], "r²SCAN+rVV10": [0.51, 1.2, 2.4, 4.3, 5.7], "optB88-vdW": [0.57, 1.23, 2.0, 4.0, 5.5], "RPBE": [0.61, 1.3, 1.3, 3.5, 5.0], "bonds_at_the_saddle": "C–H 1.83 Å", "log10_prefactor": 14.9}, {"step": "CH3CH(C)NCHCNC(CH)CH2* → CH3CH(C)NCHCNCCH2* + CH*", "times": "2", "rev-vdW-DF2": [0.21, 0.43, 8.5, 9.3, 9.8], "r²SCAN+rVV10": [0.34, 0.48, 8.0, 8.9, 9.5], "optB88-vdW": [0.14, 0.44, 8.4, 9.2, 9.8], "RPBE": [0.12, 0.43, 8.5, 9.3, 9.8], "bonds_at_the_saddle": "C–C 1.93 Å", "log10_prefactor": 13.1}, {"step": "CH3CH(C)NCHCNCCH2* → CH3CH(C)NCHCNCCH* + H*", "times": "2", "rev-vdW-DF2": [-0.12, 0.64, 7.6, 8.6, 9.3], "r²SCAN+rVV10": [-0.1, 0.65, 7.5, 8.6, 9.3], "optB88-vdW": [-0.12, 0.66, 7.3, 8.4, 9.2], "RPBE": [-0.18, 0.57, 8.3, 9.2, 9.9], "bonds_at_the_saddle": "C–H 1.65 Å", "log10_prefactor": 14.3}, {"step": "CH3CH(C)NCHCNCCH* → CH3CH(C)NCHCNC* + CH*", "times": "2", "rev-vdW-DF2": [-0.23, 0.86, 3.8, 5.3, 6.4], "r²SCAN+rVV10": [-0.18, 0.9, 3.4, 5.0, 6.1], "optB88-vdW": [-0.17, 0.87, 3.7, 5.2, 6.3], "RPBE": [-0.11, 0.86, 3.8, 5.3, 6.4], "bonds_at_the_saddle": "C–C 2.08 Å", "log10_prefactor": 12.9}, {"step": "CH3CH(C)NCHCNC* → CH3CH(C)NCHC* + CN*", "times": "2", "rev-vdW-DF2": [-0.28, 0.64, 6.8, 8.0, 8.8], "r²SCAN+rVV10": [-0.4, 0.6, 7.3, 8.4, 9.1], "optB88-vdW": [-0.3, 0.61, 7.1, 8.2, 9.0], "RPBE": [-0.54, 0.57, 7.6, 8.6, 9.3], "bonds_at_the_saddle": "N–C 1.89 Å", "log10_prefactor": 13.6}, {"step": "CH3CH(C)NCHC* → CH3C(C)NCHC* + H*", "times": "2", "rev-vdW-DF2": [-0.48, 0.55, 8.9, 9.7, 10.3], "r²SCAN+rVV10": [-0.54, 0.48, 9.6, 10.2, 10.7], "optB88-vdW": [-0.44, 0.62, 8.2, 9.1, 9.7], "RPBE": [-0.44, 0.72, 7.1, 8.2, 8.9], "bonds_at_the_saddle": "C–H 1.52 Å", "log10_prefactor": 14.5}, {"step": "CH3C(C)NCHC* → CH2C(C)NCHC* + H*", "times": "2", "rev-vdW-DF2": [0.56, 1.25, 0.3, 2.3, 3.8], "r²SCAN+rVV10": [0.56, 1.39, -1.2, 1.1, 2.7], "optB88-vdW": [0.71, 1.37, -1.0, 1.3, 2.9], "RPBE": [1.1, 1.68, -4.4, -1.5, 0.5], "bonds_at_the_saddle": "C–H 1.56 Å", "log10_prefactor": 13.3}, {"step": "CH2C(C)NCHC* → CHC(C)NCHC* + H*", "times": "2", "rev-vdW-DF2": [0.08, 0.65, 7.5, 8.5, 9.3], "r²SCAN+rVV10": [0.18, 0.73, 6.7, 7.9, 8.7], "optB88-vdW": [0.12, 0.7, 7.0, 8.1, 8.9], "RPBE": [0.17, 0.75, 6.5, 7.7, 8.6], "bonds_at_the_saddle": "C–H 1.78 Å", "log10_prefactor": 14.3}, {"step": "CHC(C)NCHC* → CCHNCC* + CH*", "times": "2", "rev-vdW-DF2": [-0.17, 0.68, 6.4, 7.6, 8.5], "r²SCAN+rVV10": [-0.18, 0.71, 6.0, 7.3, 8.2], "optB88-vdW": [-0.21, 0.69, 6.3, 7.5, 8.4], "RPBE": [-0.27, 0.69, 6.3, 7.5, 8.4], "bonds_at_the_saddle": "C–C 1.94 Å", "log10_prefactor": 13.6}, {"step": "CH* → C* + H*", "times": "2", "rev-vdW-DF2": [0.43, 1.3, 0.7, 3.0, 4.5], "r²SCAN+rVV10": [0.42, 1.27, 1.0, 3.2, 4.7], "optB88-vdW": [0.48, 1.36, 0.1, 2.5, 4.1], "RPBE": [0.58, 1.43, -0.7, 1.8, 3.5], "bonds_at_the_saddle": "C–H 1.73 Å", "log10_prefactor": 14.4}, {"step": "2 CH* → C2H2*", "times": "2", "rev-vdW-DF2": [-0.32, 0.75, 5.0, 6.5, 7.4], "r²SCAN+rVV10": [-0.52, 0.66, 6.0, 7.3, 8.1], "optB88-vdW": [-0.28, 0.78, 4.6, 6.1, 7.2], "RPBE": [-0.31, 0.78, 4.7, 6.2, 7.2], "bonds_at_the_saddle": "C–C 1.90 Å", "log10_prefactor": 13.0}, {"step": "C2H2* → CHC* + H*", "times": "2", "rev-vdW-DF2": [0.31, 1.13, 2.9, 4.8, 6.1], "r²SCAN+rVV10": [0.29, 1.13, 2.9, 4.8, 6.2], "optB88-vdW": [0.34, 1.17, 2.4, 4.4, 5.8], "RPBE": [0.39, 1.24, 1.7, 3.9, 5.3], "bonds_at_the_saddle": "C–H 1.77 Å", "log10_prefactor": 14.7}, {"step": "CHC* + CN* → CCHNC*", "times": "2", "rev-vdW-DF2": [0.03, 1.16, 0.7, 2.8, 4.4], "r²SCAN+rVV10": [0.44, 1.38, -1.6, 0.9, 2.7], "optB88-vdW": [-0.02, 1.08, 1.6, 3.6, 5.0], "RPBE": [-0.2, 1.06, 1.8, 3.8, 5.2], "bonds_at_the_saddle": "C–N 2.03 Å", "log10_prefactor": 13.0}, {"step": "CCHNC* + C* → CCHNCC*", "times": "2", "rev-vdW-DF2": [-0.31, 1.0, 2.5, 4.4, 5.7], "r²SCAN+rVV10": [-0.44, 0.93, 3.3, 5.0, 6.2], "optB88-vdW": [-0.34, 1.03, 2.2, 4.1, 5.5], "RPBE": [-0.43, 1.0, 2.6, 4.4, 5.7], "bonds_at_the_saddle": "C–C 1.98 Å", "log10_prefactor": 13.2}, {"step": "2 H* → H2*, with no saddle by assumption", "times": "14", "note": "Many starts of H2* fell apart as they relaxed on the learned potential PET-MAD, so the simulation lets it split and rejoin with no saddle, beside any path that has one. DFT didn't test that.", "reaction_energy_eV": {"rev-vdW-DF2": 0.82, "r²SCAN+rVV10": 0.85, "optB88-vdW": 0.79, "RPBE": 0.76}}, {"step": "H2* → H2(g)", "times": "14", "rev-vdW-DF2": [0.26, 0.26, 11.8, 12.2, 12.4], "r²SCAN+rVV10": [0.35, 0.35, 10.9, 11.4, 11.7], "optB88-vdW": [0.2, 0.2, 12.5, 12.7, 12.9], "RPBE": [0.0, 0.0, 13.0, 13.1, 13.1], "log10_prefactor": 14.4}, {"step": "Ni* → Ni(s)", "reaction_energy_eV": {"rev-vdW-DF2": -1.17, "r²SCAN+rVV10": -1.26, "optB88-vdW": -1.11, "RPBE": -1.05}}]}, {"dose": "NH3", "sum": "4 CCHNCC* + 12 NH3(g) → 16 HCN(g) + 12 H2(g)", "steps": [{"step": "CCHNCC* → CCHNC* + C*", "times": "4", "rev-vdW-DF2": [0.31, 1.31, -0.9, 1.5, 3.2], "r²SCAN+rVV10": [0.44, 1.37, -1.5, 1.0, 2.7], "optB88-vdW": [0.34, 1.37, -1.6, 0.9, 2.7], "RPBE": [0.43, 1.43, -2.2, 0.4, 2.3], "bonds_at_the_saddle": "C–C 1.98 Å", "log10_prefactor": 13.0}, {"step": "CCHNC* → CHC* + CN*", "times": "4", "rev-vdW-DF2": [-0.03, 1.13, 2.2, 4.2, 5.7], "r²SCAN+rVV10": [-0.44, 0.94, 4.2, 5.9, 7.1], "optB88-vdW": [0.02, 1.1, 2.6, 4.5, 5.9], "RPBE": [0.2, 1.25, 0.9, 3.2, 4.8], "bonds_at_the_saddle": "C–N 2.03 Å", "log10_prefactor": 14.2}, {"step": "NH3(g) → NH3*", "times": "12", "rev-vdW-DF2": [-0.98, 0.0, 5.3, 5.2, 5.2], "r²SCAN+rVV10": [-1.05, 0.0, 5.3, 5.2, 5.2], "optB88-vdW": [-0.99, 0.0, 5.3, 5.2, 5.2], "RPBE": [-0.47, 0.0, 5.3, 5.2, 5.2]}, {"step": "NH3* + N* → NH2* + NH*", "times": "12", "rev-vdW-DF2": [-0.27, 0.93, 3.7, 5.1, 6.2], "r²SCAN+rVV10": [-0.42, 0.9, 4.0, 5.3, 6.3], "optB88-vdW": [-0.25, 0.94, 3.6, 5.1, 6.1], "RPBE": [-0.13, 0.98, 3.1, 4.7, 5.7], "bonds_at_the_saddle": "N–H 1.16 Å, N–H 1.55 Å", "log10_prefactor": 13.3}, {"step": "NH2* → NH* + H*", "times": "12", "rev-vdW-DF2": [-0.38, 0.74, 7.2, 8.2, 9.0], "r²SCAN+rVV10": [-0.31, 0.8, 6.5, 7.7, 8.5], "optB88-vdW": [-0.32, 0.82, 6.3, 7.5, 8.3], "RPBE": [-0.23, 0.87, 5.7, 7.0, 8.0], "bonds_at_the_saddle": "N–H 1.36 Å", "log10_prefactor": 14.7}, {"step": "NH* → H* + N*", "times": "24", "rev-vdW-DF2": [0.29, 1.37, 0.8, 3.1, 4.7], "r²SCAN+rVV10": [0.36, 1.47, -0.3, 2.2, 3.9], "optB88-vdW": [0.32, 1.43, 0.2, 2.6, 4.3], "RPBE": [0.35, 1.4, 0.5, 2.8, 4.4], "bonds_at_the_saddle": "N–H 1.39 Å", "log10_prefactor": 15.1}, {"step": "CHC* + H* → C2H2*", "times": "4", "rev-vdW-DF2": [-0.31, 0.82, 5.1, 6.6, 7.7], "r²SCAN+rVV10": [-0.29, 0.84, 4.9, 6.5, 7.6], "optB88-vdW": [-0.34, 0.83, 4.9, 6.5, 7.6], "RPBE": [-0.39, 0.85, 4.8, 6.3, 7.5], "bonds_at_the_saddle": "C–H 1.77 Å", "log10_prefactor": 13.8}, {"step": "C2H2* → 2 CH*", "times": "4", "rev-vdW-DF2": [0.32, 1.07, 2.0, 4.0, 5.3], "r²SCAN+rVV10": [0.52, 1.18, 0.8, 2.9, 4.4], "optB88-vdW": [0.28, 1.07, 2.0, 4.0, 5.3], "RPBE": [0.31, 1.09, 1.8, 3.8, 5.2], "bonds_at_the_saddle": "C–C 1.90 Å", "log10_prefactor": 13.3}, {"step": "CN* + H* → HCN*", "times": "4", "rev-vdW-DF2": [-0.07, 1.0, 3.3, 5.2, 6.5], "r²SCAN+rVV10": [0.06, 1.1, 2.3, 4.3, 5.7], "optB88-vdW": [-0.07, 1.02, 3.1, 5.0, 6.3], "RPBE": [-0.09, 1.0, 3.3, 5.2, 6.5], "bonds_at_the_saddle": "C–H 1.66 Å", "log10_prefactor": 13.9}, {"step": "C* + H* → CH*", "times": "4", "rev-vdW-DF2": [-0.43, 0.87, 4.6, 6.2, 7.3], "r²SCAN+rVV10": [-0.42, 0.85, 4.8, 6.3, 7.5], "optB88-vdW": [-0.48, 0.88, 4.5, 6.1, 7.3], "RPBE": [-0.58, 0.85, 4.7, 6.3, 7.4], "bonds_at_the_saddle": "C–H 1.73 Å", "log10_prefactor": 13.8}, {"step": "CH* + N* → HCN*", "times": "12", "rev-vdW-DF2": [-0.06, 1.17, 0.8, 3.0, 4.5], "r²SCAN+rVV10": [-0.3, 1.12, 1.3, 3.4, 4.9], "optB88-vdW": [-0.04, 1.19, 0.6, 2.8, 4.4], "RPBE": [-0.07, 1.19, 0.6, 2.9, 4.4], "bonds_at_the_saddle": "C–N 1.84 Å", "log10_prefactor": 13.3}, {"step": "HCN* → HCN(g)", "times": "16", "rev-vdW-DF2": [1.7, 1.7, -0.9, 2.2, 4.3], "r²SCAN+rVV10": [1.92, 1.92, -3.2, 0.3, 2.7], "optB88-vdW": [1.55, 1.55, 0.7, 3.5, 5.4], "RPBE": [0.83, 0.83, 8.3, 9.8, 10.8], "log10_prefactor": 17.1}, {"step": "2 H* → H2*, with no saddle by assumption", "times": "12", "values": "as above"}, {"step": "H2* → H2(g)", "times": "12", "values": "as above"}]}]}, "competing_reactions": {"fastest_steps_of_each_reactant_and_ligand": {"Ni(iPr-dad)2*": [{"step": "Ni(iPr-dad)2* → Ni(CH3CH(CH3)NCHCHNC(CH3)CH3)(iPr-dad)* + H*", "values": "as above"}, {"step": "Ni(iPr-dad)2* → Ni(iPr-dad)* + iPr-dad*", "note": "Its top is the highest of several saddles.", "rev-vdW-DF2": [-0.73, 1.77, -3.8, -0.5, 1.8], "r²SCAN+rVV10": [-0.8, 1.74, -3.4, -0.2, 2.0], "optB88-vdW": [-0.66, 1.66, -2.6, 0.4, 2.6], "RPBE": [-1.09, 1.22, 2.1, 4.3, 5.9], "bonds_at_the_saddle": "Ni–N 2.81 Å", "log10_prefactor": 15.1}, {"step": "Ni(iPr-dad)2* → Ni(iPr-dad)2(g)", "rev-vdW-DF2": [2.99, 2.99, -9.9, -4.3, -0.5], "r²SCAN+rVV10": [3.67, 3.67, -17.2, -10.4, -5.6], "optB88-vdW": [3.04, 3.04, -10.5, -4.8, -0.8], "RPBE": [-1.14, 0.0, 13.0, 13.1, 13.1], "log10_prefactor": 21.9}], "NH3*": [{"step": "NH3* → NH3(g)", "rev-vdW-DF2": [0.98, 0.98, 5.8, 7.3, 8.4], "r²SCAN+rVV10": [1.05, 1.05, 5.0, 6.7, 7.9], "optB88-vdW": [0.99, 0.99, 5.7, 7.3, 8.4], "RPBE": [0.47, 0.47, 11.1, 11.8, 12.2], "log10_prefactor": 15.9}, {"step": "NH3* + N* → NH2* + NH*", "values": "as above"}, {"step": "NH3* + NH* → 2 NH2*", "rev-vdW-DF2": [0.4, 1.18, 1.1, 3.0, 4.4], "r²SCAN+rVV10": [0.25, 1.05, 2.5, 4.2, 5.4], "optB88-vdW": [0.39, 1.19, 1.1, 3.0, 4.4], "RPBE": [0.45, 1.22, 0.8, 2.7, 4.1], "bonds_at_the_saddle": "N–H 1.16 Å, H–N 1.51 Å", "log10_prefactor": 13.4}, {"step": "NH3* → NH2* + H*", "rev-vdW-DF2": [0.02, 1.26, 0.5, 2.5, 4.0], "r²SCAN+rVV10": [-0.06, 1.28, 0.3, 2.4, 3.9], "optB88-vdW": [0.07, 1.32, -0.2, 2.0, 3.5], "RPBE": [0.22, 1.45, -1.5, 0.9, 2.6], "bonds_at_the_saddle": "N–H 1.50 Å", "log10_prefactor": 13.6}], "iPr-dad*": [{"step": "iPr-dad* → 2 CH3CH(CH3)NCH*", "rev-vdW-DF2": [-0.11, 0.45, 8.7, 9.5, 10.1], "r²SCAN+rVV10": [0.08, 0.59, 7.3, 8.3, 9.1], "optB88-vdW": [-0.09, 0.51, 8.2, 9.1, 9.7], "RPBE": [-0.33, 0.44, 8.9, 9.6, 10.2], "bonds_at_the_saddle": "C–C 1.88 Å", "log10_prefactor": 13.5}, {"step": "iPr-dad* → CH3CH(CH3)NCHCHNC(CH3)CH3* + H*", "rev-vdW-DF2": [-0.17, 0.73, 6.7, 7.8, 8.5], "r²SCAN+rVV10": [-0.09, 0.8, 5.9, 7.2, 8.0], "optB88-vdW": [-0.14, 0.82, 5.7, 7.0, 7.8], "RPBE": [-0.19, 0.98, 4.0, 5.6, 6.7], "bonds_at_the_saddle": "C–H 1.54 Å", "log10_prefactor": 14.2}, {"step": "iPr-dad* → iPr-dad(g)", "rev-vdW-DF2": [2.66, 2.66, -8.1, -3.2, 0.2], "r²SCAN+rVV10": [3.2, 3.2, -13.8, -8.0, -3.9], "optB88-vdW": [2.65, 2.65, -7.9, -3.1, 0.3], "RPBE": [0.09, 0.09, 13.0, 13.1, 13.1], "log10_prefactor": 20.2}]}, "the_precursor_alone": {"about": "One dose and purge of the precursor on the clean face at 400 °C, in rev-vdW-DF2's simulation.", "gases_given_off_less_taken_up_per_nm2": {"H2(g)": 15, "HCN(g)": 1.8, "Ni(iPr-dad)2(g)": -1.1}, "left_on_each_nm2": {"CCHNCC*": 2.8, "CHCC*": 1.6, "C2*": 0.31}, "one_of_its_routes": "Ni(iPr-dad)2(g) → Ni(s) + 2 CCHNCC* + 2 HCN(g) + 2 CHCC* + 13 H2(g)", "steps": [{"step": "Ni(iPr-dad)2(g) → Ni(iPr-dad)2*", "values": "as above"}, {"step": "Ni(iPr-dad)2* → Ni(CH3CH(CH3)NCHCHNC(CH3)CH3)(iPr-dad)* + H*", "values": "as above"}, {"step": "Ni(CH3CH(CH3)NCHCHNC(CH3)CH3)(iPr-dad)* → Ni(iPr-dad)* + CH3CH(CH3)NCHCHNC(CH3)CH3*", "values": "as above"}, {"step": "Ni(iPr-dad)* → Ni(CH3CH(CH3)NCHCHNC(CH3)CH3)* + H*", "values": "as above"}, {"step": "Ni(CH3CH(CH3)NCHCHNC(CH3)CH3)* → Ni* + CH3CH(CH3)NCHCHNC(CH3)CH3*", "values": "as above"}, {"step": "CH3CH(CH3)NCHCHNC(CH3)CH3* → CH3CH(CH3)NCHCNC(CH3)CH3* + H*", "times": "2", "values": "as above"}, {"step": "CH3CH(CH3)NCHCNC(CH3)CH3* → CH3CH(CH3)NCHCNC(CH2)CH3* + H*", "times": "2", "values": "as above"}, {"step": "CH3CH(CH3)NCHCNC(CH2)CH3* → CH3CH(CH3)NCHCNC(CH2)CH2* + H*", "times": "2", "values": "as above"}, {"step": "CH3CH(CH3)NCHCNC(CH2)CH2* → CH3CH(CH2)NCHCNC(CH2)CH2* + H*", "times": "2", "values": "as above"}, {"step": "CH3CH(CH2)NCHCNC(CH2)CH2* → CH3CH(CH)NCHCNC(CH2)CH2* + H*", "times": "2", "values": "as above"}, {"step": "CH3CH(CH)NCHCNC(CH2)CH2* → CH3CH(C)NCHCNC(CH2)CH2* + H*", "times": "2", "values": "as above"}, {"step": "CH3CH(C)NCHCNC(CH2)CH2* → CH3CH(C)NCHCNC(CH)CH2* + H*", "times": "2", "values": "as above"}, {"step": "CH3CH(C)NCHCNC(CH)CH2* → CH3CH(C)NCHCNCCH2* + CH*", "times": "2", "values": "as above"}, {"step": "CH3CH(C)NCHCNCCH2* → CH3CH(C)NCHCNCCH* + H*", "times": "2", "values": "as above"}, {"step": "CH3CH(C)NCHCNCCH* → CH3CH(C)NCHCNC* + CH*", "times": "2", "values": "as above"}, {"step": "CH3CH(C)NCHCNC* → CH3CH(C)NCHC* + CN*", "times": "2", "values": "as above"}, {"step": "CH3CH(C)NCHC* → CH3C(C)NCHC* + H*", "times": "2", "values": "as above"}, {"step": "CH3C(C)NCHC* → CH2C(C)NCHC* + H*", "times": "2", "values": "as above"}, {"step": "CH2C(C)NCHC* → CHC(C)NCHC* + H*", "times": "2", "values": "as above"}, {"step": "CHC(C)NCHC* → CCHNCC* + CH*", "times": "2", "values": "as above"}, {"step": "2 CH* → C2H2*", "times": "2", "values": "as above"}, {"step": "C2H2* → CHC* + H*", "times": "2", "values": "as above"}, {"step": "CHC* → C2* + H*", "times": "2", "rev-vdW-DF2": [0.51, 1.3, 1.0, 3.1, 4.7], "r²SCAN+rVV10": [0.42, 1.28, 1.2, 3.3, 4.8], "optB88-vdW": [0.53, 1.35, 0.4, 2.6, 4.2], "RPBE": [0.57, 1.35, 0.4, 2.7, 4.3], "bonds_at_the_saddle": "C–H 1.46 Å", "log10_prefactor": 14.5}, {"step": "CN* + H* → HCN*", "times": "2", "values": "as above"}, {"step": "HCN* → HCN(g)", "times": "2", "values": "as above"}, {"step": "C2* + CH* → CHCC*", "times": "2", "rev-vdW-DF2": [-0.22, 0.92, 3.3, 5.0, 6.2], "r²SCAN+rVV10": [-0.19, 1.01, 2.4, 4.3, 5.6], "optB88-vdW": [-0.23, 0.95, 3.0, 4.8, 6.0], "RPBE": [-0.25, 0.96, 2.9, 4.7, 5.9], "bonds_at_the_saddle": "C–C 1.94 Å", "log10_prefactor": 13.1}, {"step": "2 H* → H2*, with no saddle by assumption", "times": "13", "values": "as above"}, {"step": "H2* → H2(g)", "times": "13", "values": "as above"}, {"step": "Ni* → Ni(s)", "values": "as above"}]}, "by_thermodynamics": {"about": "Each reactant's most favourable overall reaction by itself or with the film, whatever its rate, among the calculated solids and this network's gases, by rev-vdW-DF2's free energy at 300 °C.", "Ni(iPr-dad)2": {"reaction": "Ni(iPr-dad)2(g) → Ni(s) + 8 C(s) + 2 N2(g) + 8 CH4(g)", "electronic energy, and free energy at 200, 300 and 400 °C with each gas at 1 bar, in eV": {"rev-vdW-DF2": [-4.5, -11.27, -12.51, -13.73], "r²SCAN+rVV10": [-4.63, -11.39, -12.64, -13.86], "optB88-vdW": [-4.61, -11.37, -12.62, -13.84], "RPBE": [-6.03, -12.8, -14.04, -15.27]}, "agreement": "The functionals agree on the sign at 300 °C, where they differ by up to 1.53 eV, or 12% of its mean size."}, "NH3": {"reaction": "NH3(g) → 3/2 H2(g) + 1/2 N2(g)", "electronic energy, and free energy at 200, 300 and 400 °C with each gas at 1 bar, in eV": {"rev-vdW-DF2": [0.84, -0.01, -0.12, -0.24], "r²SCAN+rVV10": [0.99, 0.14, 0.03, -0.09], "optB88-vdW": [0.77, -0.08, -0.19, -0.31], "RPBE": [0.8, -0.05, -0.16, -0.28]}, "agreement": "The functionals disagree on the sign at 300 °C, where they differ by up to 0.22 eV, or 176% of its mean size."}}, "decomposition_in_the_gas": {"method": "Single points in Gaussian bases in our DFT code, on PBE0-D3(BJ) structures, for the single steps that a search with the learned potential OrbMol-v2 found likeliest. Saddles have transition-state theory's rates, and bonds that break without one a ceiling, from rejoining at every collision. The rates are for 10 Pa of the vapour in 100 Pa of N2, and are forward ones alone, so less is lost where the products rejoin. Surfaces, chains and routes of several steps aren't counted, and can be far faster. Against 5 measured rates of silanes' and aluminium alkyls' eliminations at high pressure, the rates were off by a mean factor of 18.1 in ωB97M-V, 19.8 in PBE0-D3(BJ) and 86.0 in r²SCAN-D4. As free-energy barriers, in ωB97M-V, 8 differences between them of over 0.2 eV (0.68 on average) were 29% off, and 100% had the right sign. So ωB97M-V missed our pass mark (tenfold, with differences under 50% off and 85% right in sign). No transition metal's rate was checked, nor the slowing at low pressure. These rates aren't in the simulation.", "Ni(iPr-dad)2": {"fastest_at_400_°C": "Ni(iPr-dad)2 → Ni(iPr-dad) + iPr-dad", "doubts": ["Some of these results are doubtful; see the notes after them."], "log10 of a ceiling on the calculated channels' forward rate per second at 200, 300 and 400 °C": {"ωB97M-V": [-4.8, -0.2, 3.0], "PBE0-D3(BJ)": [-4.6, -0.4, 2.6], "r²SCAN-D4": [-3.1, 0.8, 3.5], "ωB97M(2)": [-3.0, 1.3, 4.3]}, "notes_on_the_results": {"doubts": ["The fastest channel, Ni(iPr-dad)2 → Ni(iPr-dad) + iPr-dad, needs a change of spin, so its real rate may be lower by many powers of ten."]}}, "NH3": {"fastest_at_400_°C": "NH3 → NH2 + H", "log10 of a ceiling on the calculated channels' forward rate per second at 200, 300 and 400 °C": {"ωB97M-V": [-38.2, -29.6, -23.6], "PBE0-D3(BJ)": [-36.8, -28.6, -22.7], "r²SCAN-D4": [-36.3, -28.1, -22.3], "ωB97M(2)": [-38.4, -29.8, -23.8], "CCSD(T)": [-37.9, -29.4, -23.5]}}}}, "simulated_growth": {"about": "Simulated every 25 °C. Growth is the metal's atoms a nm² in the last cycle, and counts from 0.15. It's unlimited, as in chemical vapour deposition, if it's over 30 or if a dose of the precursor by itself still deposits over a quarter as much after 200 to 1,900 s of it, on the shared steps, which lack any traps or routes that this cycle's add. That deposit may then still be changing, by tenfold or more. What one reactant deposits otherwise is named at about that share, and etching is a net loss of the metal. Such rates assume an endless supply of gas. Self-limited growth needn't be saturated, since the cycle may clear the residues that stop a reactant by itself. A window is where growth is self-limited, the metal's share of the deposit is within 9 at.% of the film's, the precursor doesn't go on depositing with its residues, and no foreign solid is named. One is named only if it's favoured at the end of every dose (in unlimited growth, of the precursor's), among the elements and the incomplete set of compounds, nearly all binary, that were calculated. The face also has to hold over one atom a nm² of each of its foreign elements, even if only in whole ligands, so a solid may be favoured within a window too. Of several, the one that gains most for each of its atoms is named, though another may be more stable. Where the cycles swing, and no solid passes that test in all of them, one that passes it in over half of them is named. All four functionals put every checked deposition from a halide, a carbonyl or RuO4 too far uphill, by about half of its enthalpy's mean size, so a lack of growth, or etching, may be false even where they agree.", "doubt": "The precursor's carbon has no sink in the model's main runs, so any that stays shuts the face, and limits the growth by assumption. A lack of deposition by the precursor alone, or a window's upper end, is therefore no sign that it's stable. In the other limit, if its carbon can also become graphite with no barrier, which may be too easy, the precursor alone first goes on depositing at 200 °C in rev-vdW-DF2. Only bare C atoms and chains become graphite, so any other fragments can jam the face, and delay that by over 100 K. At 225 °C in rev-vdW-DF2 the cycles don't settle, but swing, and their mean is given. Such swings need the model's uniform layer, and may not be real. Near or below the simulated amounts of N*, DFT's layers rebuild the face or react, so their saturation is unsure, and a real face may go on reacting. Whether rev-vdW-DF2 has a window rests on which adsorbates are assumed to crowd each other.", "rev-vdW-DF2": {"outcomes": {"50 to 225 °C": "no growth of Ni, with solid C favoured", "250 °C": "self-limited growth, with solid C favoured", "275 °C": "self-limited growth, with solid Ni3N (which is unstable to its elements at 300 °C, and so stands for an impure film) favoured", "300 to 650 °C": "self-limited growth"}, "°C": [100, 150, 200, 250, 300, 350, 400], "Ni in a cycle": [0, 0, 0.096, 1.1, 1.1, 1.1, 1.2], "Ni from the precursor alone, with no sink for its carbon": [0.0089, 0, 0, 0, 0, 0, 0], "Ni from the precursor alone, if its residues can form solids, and its carbon graphite, with no barrier": [0.0089, 0, 0.21, 1.9, 13, 130, 950], "where_the_layer_swings_from_cycle_to_cycle_so_that_the_last_ones'_mean_is_given": "225 °C", "C left in broken ligands by its first dose": [8.4, 13, 18, 17, 17, 17, 16], "at_225_°C_where_the_cycles_give_no_growth": {"left_on_each_nm2": {"N*": 9.2, "CCHNCC*": 3.3, "CCHNC*": 0.76, "CN*": 0.38}}}, "r²SCAN+rVV10": {"outcomes": {"50 to 200 °C": "no growth of Ni, with solid C favoured", "225 to 275 °C": "self-limited growth, with solid C favoured", "300 to 650 °C": "self-limited growth"}, "°C": [100, 150, 200, 250, 300, 350, 400], "Ni in a cycle": [0, 0, 0.097, 1.1, 1.4, 1.3, 1.2], "Ni from the precursor alone, with no sink for its carbon": [0, 0.013, 0, 0, 0, 0, 0], "Ni from the precursor alone, if its residues can form solids, and its carbon graphite, with no barrier": [0, 0.02, 0.08, 1.8, 4.5, 33, 230], "C left in broken ligands by its first dose": [8.3, 8.6, 14, 18, 18, 17, 16], "at_200_°C_where_the_cycles_give_no_growth": {"left_on_each_nm2": {"N*": 8.7, "CCHNCC*": 2.2, "CH3C(C)NCHC*": 1.3, "CN*": 0.97}, "most_limiting_step": "CCHNCC* → CCHNC* + C*, in the dose and purge of NH3. Its barrier on the bare face is 1.37 eV. Made ten times faster both ways, it raises the growth a few cycles later from 0.097 to 0.19, the most of 34 tried that pile up no residue. Over the last 20 of 200 more cycles the mean growth is 0.17 with that haste, and 0.097 without."}}, "optB88-vdW": {"outcomes": {"50 to 200 °C": "no growth of Ni, with solid C favoured", "225 to 250 °C": "self-limited growth, with solid C favoured", "275 °C": "self-limited growth, with solid Ni3N (which is unstable to its elements at 300 °C, and so stands for an impure film) favoured", "300 to 650 °C": "self-limited growth"}, "°C": [100, 150, 200, 250, 300, 350, 400], "Ni in a cycle": [0, 0, 0.12, 1.2, 1.2, 1.2, 1.2], "Ni from the precursor alone, with no sink for its carbon": [0, 0, 0, 0, 0, 0, 0], "Ni from the precursor alone, if its residues can form solids, and its carbon graphite, with no barrier": [0, 0, 0.044, 1.1, 4.4, 41, 320], "C left in broken ligands by its first dose": [9.2, 18, 18, 18, 18, 17, 17], "at_200_°C_where_the_cycles_give_no_growth": {"left_on_each_nm2": {"N*": 9.3, "CCHNCC*": 3.6, "CN*": 0.54, "CH3C(C)NCHC*": 0.16}, "most_limiting_step": "HCN* → HCN(g), in the dose and purge of NH3. Its barrier on the bare face is 1.55 eV. Made ten times faster both ways, it raises the growth a few cycles later from 0.12 to 0.25, the most of 35 tried that pile up no residue. Over the last 20 of 200 more cycles the mean growth is 0.25 with that haste, and 0.12 without."}}, "RPBE": {"outcomes": {"50 to 650 °C": "no growth of Ni"}, "°C": [100, 150, 200, 250, 300, 350, 400], "Ni in a cycle": [0, 0, 0, 0, 0, 0, 0], "Ni from the precursor alone, with no sink for its carbon": [0, 0, 0, 0, 0, 0, 0], "Ni from the precursor alone, if its residues can form solids, and its carbon graphite, with no barrier": [0, 0, 0, 0, 0, 0, 0], "C left in broken ligands by its first dose": [0, 0, 0, 0, 0, 0, 0], "at_400_°C_where_the_cycles_give_no_growth": {"left_on_each_nm2": {"N*": 0.56}}}, "rev-vdW-DF2, if every adsorbate crowds every other": {"50 to 250 °C": "no growth of Ni, with solid C favoured", "275 °C": "self-limited growth, with solid C favoured", "300 to 400 °C": "no growth of Ni, with solid C favoured", "425 °C": "self-limited growth, with solid C favoured", "450 °C": "no growth of Ni, with solid C favoured", "475 to 525 °C": "self-limited growth, with solid C favoured", "550 to 650 °C": "self-limited growth"}}, "one_simulated_cycle": {"about": "Cycle 3 of rev-vdW-DF2's simulation at 350 °C, on each nm². Only the largest amounts are given.", "doses": [{"dose": "Ni(iPr-dad)2", "gases_given_off_less_taken_up": {"H2(g)": 15, "HCN(g)": 1.6, "Ni(iPr-dad)2(g)": -1.1, "N2(g)": 0.14, "C2H2(g)": 0.043}, "left_after_its_purge": {"N*": 3.7, "CCHNCC*": 3.5, "CHCC*": 0.65, "C2*": 0.27, "CCHNC*": 0.051}}, {"dose": "NH3", "gases_given_off_less_taken_up": {"H2(g)": 160, "NH3(g)": -110, "N2(g)": 48, "HCN(g)": 17}, "left_after_its_purge": {"N*": 4.5}}]}, "simulated_window_up_to_400_°C": {"rev-vdW-DF2": "300 to 400 °C", "r²SCAN+rVV10": "300 to 400 °C", "optB88-vdW": "300 to 400 °C", "RPBE": "none", "agreement": "The functionals disagree on whether there is one.", "rev-vdW-DF2, if every adsorbate crowds every other": "none", "what the precursor's own deposition leaves of each window if its carbon can also become graphite with no barrier": {"rev-vdW-DF2": "none", "r²SCAN+rVV10": "none", "optB88-vdW": "none"}, "caveat": "Within rev-vdW-DF2's window, a long dose of the precursor by itself favours solid C. It might go on decomposing on that solid, which the model can't show, so a real window may end far lower.", "solids_within_a_cycle": "At 350 °C rev-vdW-DF2 favours solid C after Ni(iPr-dad)2, by 0.97 eV an atom; and Ni3N (which is unstable to its elements at 300 °C, and so stands for an impure film) after NH3, by 0.05 eV an atom. The model keeps such atoms on top, for another dose to remove, so a real film may be less pure, or that solid.", "self-limited growth, without the window's other conditions": {"rev-vdW-DF2": "250 to 400 °C", "r²SCAN+rVV10": "225 to 400 °C", "optB88-vdW": "225 to 400 °C", "RPBE": "none"}}}